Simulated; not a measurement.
{"formula": "LuCu2O4", "space_group": "I4_1/a", "property": "surface energy and band edges", "of": {"face": "(2 1 1)", "terminations": ["O, with LuO2 at 0.27 Å beneath it as cut", "Cu, with O at 0.61 Å beneath it as cut"]}, "method": {"name": "r²SCAN on a slab, with HSE06 for the band edges that are marked so", "program": "dft", "known_error": "Magnets with a gap are untested, and on ten faces of other crystals ionisation energies were on average 0.8 eV too low in r²SCAN and 0.4 eV off in HSE06, and up to 1.7 and 1.1 too low."}, "notes": ["The slab was started in the crystal's magnetic order, and no other was tried at the face.", "The band edges given are the crystal's own.", "The surface stress is rough: in our test on one face of a metal, it went from 0.8 to 1.9 N/m with the mesh and the thickness.", "The moments are sizes, for each element's outermost atoms, however deep those lie. Each is within a sphere whose radius is about 0.4 of its atom's shortest bond, so a change in that bond at the face changes the value by that alone.", "The slab's two sides differ, so its energy and stress are their means, and any pair of numbers is in the order of the terminations.", "The slab's atoms weren't shaken in DFT, so any distortion that orders the orbitals at the face may have been missed. In our tests with a U on six faces whose ions have a choice of orbitals, shaking lowered two surface energies, by 12 and 23%.", "The slab is bare and stoichiometric. A learned potential (PET-OMat) chose its cut and starting positions, from which r²SCAN relaxed it, with its middle held. A reconstruction may have been missed.", "The remaining notes are on the crystal's structure and ground state.", "r²SCAN can choose the wrong magnetic order, or give one to a crystal that really has none."], "caution": "Some of these results are doubtful; see the notes after them.", "structure": {"origin_choice": 2, "cell": {"a": 5.569, "c": 9.492}, "sites": [["Lu", "4a", 0, 0.25, 0.125], ["Cu", "8d", 0, 0, 0.5], ["O", "16f", 0.1486, 0.0455, 0.3224]], "relaxed_in": "r²SCAN", "starting_structure": "a calculated one from the Materials Project", "slab": {"atoms": 112, "thickness_A": 19.0, "surface_cell": {"a": 6.21, "b": 10.12, "gamma": 98.9}}}, "values": {"mean_surface_energy_J_per_m2": 1.39, "ionisation_energy_eV": [5.45, 4.67], "electron_affinity_eV": [5.07, 4.29], "ionisation_energy_hse06_eV": [6.6, 5.15], "electron_affinity_hse06_eV": [4.76, 3.31], "work_function_eV": [5.25, 4.47], "mean_tensile_surface_stress_averaged_over_directions_N_per_m": 2.6, "outer_atoms_move_out_from_slab_middle_A": [{"O": -0.13}, {"Cu": -0.23}], "moment_within_spheres_of_topmost_atoms_μB": [{"Cu": {"least": 0, "greatest": 0.54}}, {"Cu": 0.21}], "their_moment_within_spheres_in_the_crystal_μB": [{"Cu": {"least": 0.02, "greatest": 0.57}}, {"Cu": 0.02}]}, "ground_state": {"method": "r²SCAN", "program": "dft", "energy_above_hull_meV_per_atom": 0, "magnetic_order": "antiferromagnetic"}, "notes_on_the_results": {"notes": ["Those differ slightly, which adds to the error of any difference between the runs, and can by itself fail a check.", "The slab has no gap. That may be because its faces have states of their own or charge passes between them, but also because its d or f electrons have filled other orbitals than in the crystal, so all its values are doubtful.", "HSE06 was run on a mesh that is coarse for a slab with no gap, so its band edges are less sure.", "HSE06 changes the step in potential across the face by 0.6 eV, far more than usual, so its band edges are less sure.", "The cut breaks 9.7 Lu–O (2.31 to 2.33 Å) and 6.4 Cu–O (1.83 to 1.86 Å) bonds per nm², besides 3.2 Cu–O (2.77 Å) contacts, for the two new faces together.", "Another cut of this face gives 1.44 J/m², as the mean of its two sides.", "The remaining notes are on the crystal's structure and ground state.", "In its magnetic order, a distortion strains the crystal by up to 1.8% and shifts atoms by up to 0.05 Å, which is averaged out in the structure that is given.", "Without a U, the gap in r²SCAN of a compound with moments on an open d shell can be several times too narrow."]}, "run_times": {"this_property": ["The learned potential PET-OMat, first guess at the structure, which DFT may not use (14 atoms): 7 s on 4 vCPUs (Intel Xeon).", "The learned potential PET-OMat, screening and relaxations of candidate slabs, 3 runs (at most 96 atoms): from 96 s (1 face) to 5.7 min (12 faces) on 16 vCPUs (AMD EPYC), summing to 9.3 min.", "r²SCAN single point, 21 runs (spin-polarised): from 15 s (14 atoms, 225 k-points) to 17 min (70 atoms, 90 k-points, cell with vacuum) on 16 vCPUs (AMD EPYC), summing to 92 min.", "r²SCAN single point, 4 runs (112 atoms, 54 k-points, spin-polarised, cell with vacuum): 14 to 21 min each on 32 vCPUs (Intel Xeon), summing to 70 min.", "r²SCAN relaxation in a fixed cell, 10 runs (spin-polarised, cell with vacuum): from 97 s (42 atoms, 16 k-points, 6 steps) to 9.0 min (70 atoms, 42 k-points, 6 steps) on 16 vCPUs, summing to 42 min.", "r²SCAN relaxation in a fixed cell, 2 runs (112 atoms, 24 k-points, spin-polarised, cell with vacuum, 5 steps): 9.5 to 20 min each on 32 vCPUs.", "HSE06 single point with band energies (14 atoms, 60 k-points, bands at 5 k-points, spin-polarised): 41 s on 16 vCPUs (AMD EPYC).", "r²SCAN single point with band energies (14 atoms, 60 k-points, bands at 1 k-point, spin-polarised): 17 s on 4 vCPUs (AMD EPYC).", "r²SCAN single point with band energies, 2 runs (spin-polarised): 13 s (14 atoms, 128 k-points, bands at 1 k-point) and 11 min (70 atoms, 90 k-points, bands at 29 k-points, cell with vacuum) on 16 vCPUs (AMD EPYC).", "HSE06 single point, 4 runs (spin-polarised, cell with vacuum): from 5.7 min (42 atoms, 16 k-points) to 23 min (70 atoms, 8 k-points) on 16 vCPUs (AMD EPYC), summing to 67 min.", "r²SCAN single point (112 atoms, 15 k-points, spin-polarised, cell with vacuum): 89 min on 16 vCPUs (AMD EPYC).", "Together these used 136 vCPU-hours.", "These runs were for 4 cuts of its faces together."]}}